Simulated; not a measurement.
{"formula": "Fe4Ni5Pt3", "space_group": "P-1", "property": "relaxed structure and formation energy", "method": {"name": "r²SCAN", "program": "dft", "known_error": "On magnetic metals in our tests, it missed measured formation enthalpies by 0.08 eV per atom and volumes by 2% on average. Its competing phases and elements may have used any of our builds. Put on one zero, their energies agreed within 0.13 meV per atom in nine of ten, but about one magnetic run in fifty ended in another state."}, "notes": ["A learned potential took the relaxation's first steps, and DFT finished it. No distortion of lower symmetry was looked for, except any that an order of spins or orbitals brings, so the crystal may be unstable against one.", "The values with spin–orbit coupling rest on a further run, with no atom moved and the spins started along c. All the others leave it out.", "The hull is built from a list of measured and predicted phases of these elements, in the same method. Most of those were relaxed by a learned potential and then loosely by DFT, which in a few left the potential's cell as it was.", "In our tests the cohesive energies of 22 transition metals missed by 0.4 eV per atom on average, and a compound carries its elements' errors in proportion.", "The states at the Fermi level are averaged over about 0.1 eV.", "A label such as Fe1 counts that element's sites, in the structure's order.", "The formation energy is relative to ferromagnetic bcc Fe, ferromagnetic fcc Ni and fcc Pt.", "Our list of phases has no other structure of this formula, so none was compared.", "r²SCAN puts the magnetic metals Cr, Fe and Co too low in energy beside many of their compounds, so one that has been made can seem unstable, most of all where that element is among its competing phases. In our tests, the formation energies of CoSb, Co₂P, Zr₂Co, HfCo₂, FeGe, FeSi and Cr₃Si lay about 0.1 to 0.2 eV per atom above measured ones, but those of Pt's alloys with Cr or Fe (CrPt₃, FePt, FePt₃ and Fe₃Pt) lay about as far below.", "r²SCAN can give a metal moments that are too large, or that the real one lacks, and can choose the wrong order."], "structure": {"cell": {"a": 4.477, "b": 5.222, "c": 6.369, "alpha": 89.15, "beta": 89.33, "gamma": 90.27}, "sites": [["Fe", "2i", 0.1758, 0.2666, 0.335], ["Fe", "2i", 0.3354, 0.9991, 0.6796], ["Ni", "1a", 0, 0, 0], ["Ni", "2i", 0.338, 0.5055, 0.6659], ["Ni", "2i", 0.4974, 0.2452, 0.0072], ["Pt", "1c", 0, 0.5, 0], ["Pt", "2i", 0.17, 0.7647, 0.3379]], "relaxed_in": "r²SCAN", "before_relaxation": {"source": "a calculated one from the Alexandria database", "space_group": "P-1", "cell": {"a": 4.505, "b": 5.25, "c": 6.41, "alpha": 89.55, "beta": 89.1, "gamma": 89.83}, "sites": [["Fe", "2i", 0.1765, 0.2637, 0.334], ["Fe", "2i", 0.3374, 0.9989, 0.6779], ["Ni", "1a", 0, 0, 0], ["Ni", "2i", 0.3361, 0.5049, 0.6649], ["Ni", "2i", 0.4976, 0.2444, 0.0059], ["Pt", "1c", 0, 0.5, 0], ["Pt", "2i", 0.1686, 0.7643, 0.3392]]}}, "values": {"formation_energy_eV_per_atom": -0.163, "energy_above_hull_meV_per_atom": 81, "cohesive_energy_eV_per_atom": 5.08, "band_gap_eV": 0.0, "states_at_fermi_level_per_eV_per_atom": 0.73, "unenhanced_sommerfeld_coefficient_mJ_per_K2_per_mol_of_atoms": 1.73, "density_g_per_cm3": 12.29, "volume_Å3_per_atom": 12.4, "magnetic_order": "ferromagnetic", "kind_of_order_is_decided_in_this_method": true, "net_moment_μB_per_formula_unit": 17.04, "formation_energy_with_spin_orbit_eV_per_atom": -0.159, "band_gap_with_spin_orbit_eV": 0.0, "states_at_fermi_level_with_spin_orbit_per_eV_per_atom": 0.75, "dimensions_of_bonding": 3, "is_polar": false, "nearest_neighbours_Å": {"Fe–Ni": 2.48, "Fe–Pt": 2.53}, "neighbours": {"Fe1": "5 Ni at 2.48 to 2.69 Å, 4 Pt at 2.57 to 2.62 Å and 3 Fe (1 at 2.60, 1 at 2.67 and 1 at 2.69 Å) [cuboctahedron]", "Fe2": "5 Ni at 2.48 to 2.64 Å, 3 Pt (1 at 2.53, 1 at 2.58 and 1 at 2.62 Å) and 4 Fe at 2.60 to 2.71 Å [cuboctahedron]", "Ni1": "4 Fe (2 at 2.52 and 2 at 2.69 Å), 4 Ni (2 at 2.56 and 2 at 2.59 Å) and 4 Pt (2 at 2.59 and 2 at 2.61 Å) [cuboctahedron]", "Ni2": "5 Fe at 2.48 to 2.64 Å, 3 Ni (1 at 2.55, 1 at 2.58 and 1 at 2.65 Å) and 4 Pt at 2.59 to 2.67 Å [cuboctahedron]", "Ni3": "3 Fe (1 at 2.48, 1 at 2.53 and 1 at 2.58 Å), 6 Ni at 2.56 to 2.66 Å and 3 Pt (1 at 2.60, 1 at 2.61 and 1 at 2.64 Å) [cuboctahedron]", "Pt1": "2 Fe at 2.57 Å, 8 Ni (4 at 2.60 and 4 at 2.61 Å) and 2 Pt at 2.69 Å [cuboctahedron]", "Pt2": "6 Fe at 2.53 to 2.62 Å, 5 Ni at 2.59 to 2.67 Å and 1 Pt at 2.69 Å [cuboctahedron]"}, "lowest_mixture_of_other_formulas": [{"formula": "Fe3Ni3Pt2", "space_group": "Pmmm", "share_of_atoms": 0.667, "formation_energy_eV_per_atom": -0.244, "structure_is_from": "the Materials Project"}, {"formula": "FeNi2Pt", "space_group": "P4/mmm", "share_of_atoms": 0.333, "formation_energy_eV_per_atom": -0.242, "structure_is_from": "Alexandria"}], "energy_above_that_mixture_meV_per_atom": 81}, "run_times": {"relaxation_and_ground_state": ["The learned potential PET-OMat, first guess at the structure, which DFT may not use (12 atoms): 7 s on 4 vCPUs (AMD EPYC).", "r²SCAN single point (12 atoms, 72 k-points, spin-polarised): 37 s on 4 vCPUs (Intel Xeon).", "r²SCAN single point, 42 runs: from 12 s (12 atoms, 288 k-points, spin-polarised, light settings) to 1.9 min (24 atoms, 150 k-points, spin-polarised, light settings) on 16 vCPUs, summing to 30 min.", "r²SCAN relaxation, 3 runs (spin-polarised, 6 steps): from 66 s (12 atoms, 240 k-points) to 3.1 min (24 atoms, 126 k-points) on 16 vCPUs (Intel Xeon), summing to 6.7 min.", "r²SCAN single point with band energies, 3 runs (12 atoms, 576 k-points, spin-polarised): from 71 s (bands at 248 k-points) to 2.0 min (bands at 247 k-points) on 16 vCPUs (Intel Xeon), summing to 4.9 min.", "r²SCAN single point with density of states (12 atoms, 126 k-points, 1,008-point k-mesh for the density of states, spin-polarised): 65 s on 16 vCPUs (Intel Xeon).", "r²SCAN+SOC single point with density of states (12 atoms, 126 k-points, 1,008-point k-mesh for the density of states): 91 s on 16 vCPUs (AMD EPYC).", "Together these used 12 vCPU-hours."]}}